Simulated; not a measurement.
{"formula": "Sr3SeS2", "space_group": "Immm", "property": "electric field gradients and quadrupole couplings", "method": {"name": "r²SCAN+rVV10", "program": "dft", "known_error": "In our tests on 74 crystals, 83 quadrupole couplings of various elements lay typically 10% from the measured ones, and within 25% four times in five, though small ones can be far off."}, "notes": ["The gradients are for atoms at rest. Vzz is the tensor's principal value of largest size. A coupling is the size of eQVzz/h, for the isotope's tabulated quadrupole moment Q (Stone, IAEA, INDC(NDS)-0833, 2021). A site's number counts its element's sites in the structure's order.", "The remaining notes are on the crystal's structure and ground state.", "The gap in r²SCAN+rVV10 is typically 20 to 30% too narrow, by our tests."], "caution": "Some of these results are doubtful; see the notes after them.", "structure": {"cell": {"a": 4.304, "b": 6.098, "c": 12.926}, "sites": [["Sr", "2a", 0, 0, 0], ["Sr", "4i", 0, 0, 0.3279], ["Se", "2d", 0.5, 0, 0.5], ["S", "4j", 0.5, 0, 0.166]], "relaxed_in": "r²SCAN+rVV10", "starting_structure": "a calculated one from the Alexandria database"}, "values": {"sites": {"Sr1": {"Vzz_1e21_V_per_m2": -1.07, "asymmetry": 0.23, "isotope": "87Sr", "quadrupole_coupling_size_MHz": 7.86, "highest_NQR_line_MHz": 1.3}, "Sr2": {"Vzz_1e21_V_per_m2": 0.71, "asymmetry": 0.07, "isotope": "87Sr", "quadrupole_coupling_size_MHz": 5.26, "highest_NQR_line_MHz": 0.876}, "Se": {"Vzz_1e21_V_per_m2": 1.12, "asymmetry": 0.41}, "S": {"Vzz_1e21_V_per_m2": -0.26, "asymmetry": 0.88, "Vzz_axis": "along c", "isotope": "33S", "quadrupole_coupling_size_MHz": 0.436, "highest_NQR_line_MHz": 0.244}}}, "ground_state": {"method": "r²SCAN+rVV10", "program": "dft", "energy_above_hull_meV_per_atom": 7, "magnetic_order": "none"}, "notes_on_the_results": {"notes": ["By Löwdin's projections, S's p orbital along the axis of Vzz holds 1.62 electrons, and the two across it 1.62 each on average. These counts move charge from anions to cations, so they compare only between sites with like neighbours, and to about 0.03 electron. In our tests an imbalance of under 0.2 electron followed the gradient poorly.", "Where the asymmetry is near 1, Vzz's sign and axis say little."]}, "run_times": {"this_property": ["r²SCAN+rVV10 single point with electric field gradients (6 atoms, 240 k-points): 12 s on 4 vCPUs (AMD EPYC).", "r²SCAN+rVV10 single point (6 atoms, 240 k-points): 12 s on 4 vCPUs (AMD EPYC).", "Together these used 96 vCPU-seconds."]}}